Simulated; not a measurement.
{"formula": "Y2Pt4Zn3", "space_group": "Cmce", "property": "optical response and colour of a metal", "method": {"name": "r²SCAN", "program": "dft", "known_error": "In our tests on 21 metals, its reflectance near 633 nm missed the measured one by 4 percentage points in the median, but by 19 to 28 in copper, TiN and AuAl₂, and in an earlier test by 38 in VN."}, "notes": ["The spectrum is that of independent particles, without local fields or spin–orbit coupling. The free electrons' damping isn't calculated, but taken as 0.1 eV. The transitions between bands are smeared by 0.1 eV, and their lifetimes, which would smooth peaks and dips, are left out.", "A reflectance is a flat surface's at normal incidence, and the colour is that of its mirror reflection in daylight. They and ε are means over polarisations. The film is free-standing and has that mean ε, and the sunlight is AM1.5G. The sphere is far smaller than the wavelength, and a value for a range is a mean over photon energy.", "The lowest plasmon is taken as the first energy at which ε₁ rises through zero with an ε₂ under 2, or under 5 if that zero is sharp. The strongest peak of energy loss can lie far higher. Over 8 eV ε₁ often grazes zero, so the plasmon can be many eV wide, and another zero could have counted. Its energy hasn't been tested against measurement."], "structure": {"cell": {"a": 5.558, "b": 15.134, "c": 7.508}, "sites": [["Y", "8f", 0, 0.111, 0.4129], ["Pt", "8e", 0.25, 0.4411, 0.25], ["Pt", "8f", 0, 0.1778, 0.0264], ["Zn", "4a", 0, 0, 0], ["Zn", "8e", 0.25, 0.2716, 0.25]], "relaxed_in": "r²SCAN", "starting_structure": "a calculated one from the Open Quantum Materials Database"}, "values": {"unscreened_plasma_energy_of_free_electrons_eV": 2.86, "least_unscreened_plasma_energy_over_polarisations_eV": 2.36, "polarisation_of_plasmon_and_onset": "along c", "lowest_plasmon_eV": 13.09, "interband_onset_eV": null, "reflectance_percent": {"450 nm": 50, "550 nm": 52, "633 nm": 53, "650 nm": 54}, "permittivity_at_633_nm": {"ε1": -0.15, "ε2": 17}, "interband_ε2": {"0.5 eV": 95, "0.75 eV": 70, "1 eV": 45, "1.25 eV": 28, "1.5 eV": 24, "2 eV": 18, "3 eV": 14, "5 eV": 6.7}, "plasmonic_quality_−ε1/ε2_at_633_nm": 0.01, "colour_CIELAB": {"L*": 78, "a*": 0, "b*": 3, "C*": 3}, "sunlight_absorbed_by_an_opaque_piece_percent": 40, "daylight_through_a_10_nm_film_percent": 25, "width_of_hyperbolic_range_eV": 0.0, "absorption_of_a_small_sphere_in_water_um2_per_um3": {"400 to 700 nm": 17, "700 to 1350 nm": 5.2}, "mean_interband_ε2_from_800_to_2500_nm": 49}, "ground_state": {"method": "r²SCAN", "program": "dft", "energy_above_hull_meV_per_atom": 0, "magnetic_order": "none"}, "notes_on_the_results": {"notes": ["The free electrons' plasma energy is 2.86 eV (2.4 along a, 3.0 along b and 3.1 along c). The plasmon is given for light polarised along c, where the crystal conducts best. That polarisation's ε₁ first rises through zero at 2.65 eV, but with an ε₂ of 12 that is too damped to count as a plasmon. The lowest zero that is sharp, or has little loss, is the plasmon at 13.09 eV.", "For light polarised along c, the ε₂ of the transitions between bands is already over 1 at 0.3 eV, the lowest energy that is looked at, so no onset is given. A clear window, in which it stays under 1 just above the plasmon, is looked for only where the plasmon lies under 5 eV.", "At 633 nm, by axis, ε is 6.6 + 22i along a, −1.3 + 15i along b and −5.7 + 15i along c. Depending on the polarisation, it reflects 51% along a, 51% along b and 58% along c, a contrast of 7 points.", "The absorption of a small sphere of it in water has no strong, clear peak between 0.5 and 5 eV, but rises to 74 μm² per μm³ by 5 eV. The sphere's plasmon needs ε₁ near −3.5 and a small ε₂.", "From 1.63 eV to 2.28 eV, ε₁ is negative for one polarisation and positive for another, and that is the widest of several such stretches. But to count as hyperbolic it has to be larger in size than ε₂ in both, and no such range is 0.05 eV wide. Within that stretch it comes nearest at 1.92 eV, where ε is 6.4 + 20i along a, −2.0 + 15i along b and −6.4 + 16i along c."]}, "run_times": {"this_property": ["r²SCAN single point with independent-particle optics (18 atoms, 192 k-points, 96-point k-mesh for the optics, 285 bands, k·p interpolation between the k-points): 73 s on 16 vCPUs (AMD EPYC)."]}}